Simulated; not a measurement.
{"formula": "In4Se3", "space_group": "Pnnm", "property": "point defect", "of": {"defect": "F on Se's site", "site": ["Se", "4g", 0.3432, 0.4241, 0]}, "method": {"name": "DD-RSH-CAM supercell at one k-point, with the atoms held where r²SCAN+rVV10 left them after a search in PBEsol, and corrected for its size", "program": "VASP 6.6.1, with our DFT code for the band gap and the permittivities, and pydefect 0.10.1 for the correction", "known_error": "Seventeen donors' levels were 0.19 eV from measured ones on average, but the six deeper than 0.1 eV were 0.4 off and the worst 1.7."}, "notes": ["Those differ slightly, which adds to the error of any difference between the runs, and can by itself fail a check.", "Only the nearest neighbours are listed, so longer bonds may be left out.", "A shallow level's depth isn't the hybrid's own, since the model takes its mass and permittivity from the study in r²SCAN."], "caution": "Some of these results are doubtful; see the notes after them.", "structure": {"cell": {"a": 12.369, "b": 15.302, "c": 4.099}, "sites": [["In", "4g", 0.0251, 0.1865, 0], ["In", "4g", 0.1048, 0.4253, 0], ["In", "4g", 0.1434, 0.0327, 0], ["In", "4g", 0.1607, 0.7099, 0], ["Se", "4g", 0.3432, 0.4241, 0], ["Se", "4g", 0.3484, 0.0957, 0], ["Se", "4g", 0.3609, 0.7704, 0]], "relaxed_in": "r²SCAN+rVV10", "starting_structure": "a calculated one from the Materials Project"}, "values": {"host_band_gap_eV": 0.59, "stable_charges": [1, 0], "transition_levels": [{"charges": "+1/0", "above_valence_band_eV": 0.59, "below_conduction_band_eV": 0.0, "kind": "shallow donor"}]}, "ground_state": {"method": "r²SCAN+rVV10", "program": "our DFT code", "energy_above_hull_meV_per_atom": 9, "magnetic_order": "none"}, "notes_on_the_results": {"notes": ["Charges from +1 to −1 were calculated, in a supercell of 84 atoms whose images lie 12.3 Å apart. There, at one mean-value k-point, away from Γ, VASP relaxed 15 defect structures with PBEsol, and then, with r²SCAN+rVV10, the best at each charge that the defect held. A relaxation stops, often at its first step in the second functional, once it is predicted to gain under 4 meV more in the first or 8 meV in the second, and that gain is counted. One that runs out of steps may have up to 50 meV left. The size correction (after Kumagai and Oba) uses a static permittivity of 22 to 31 by axis, from our DFT code's perturbation theory with r²SCAN. That functional gives this crystal a direct gap of only 0.44 eV, so the permittivity is a rough one, from a coarse k-mesh that avoids the points of high symmetry. Of three sites it is on the one that is lowest at a charge of +1, by 0.26 and 0.27 eV in PBEsol. Its other charges were started only there, and on another site its levels may differ.", "VASP then ran DD-RSH-CAM on three of the defect's structures and on the perfect cell, with the atoms held. Those are the states that were stable in r²SCAN or might become so, and the hybrid hasn't tested any other charge. The valence-band top is the perfect cell's highest level, moved by r²SCAN's step from its k-point to the true top, and the gap of 0.6 eV is DD-RSH-CAM's by our DFT code. DD-RSH-CAM's share of exact exchange falls from 100% at short range to 8% at long range, which is the inverse of the crystal's electronic permittivity, and is half way between at 0.4 Å.", "As the Fermi level rises through the gap, the defect's charge goes from +1 to 0. (+1/0) is shallow: no deeper state of its electron was found, and a hydrogen-like model with a calculated band mass of 0.18 free-electron masses binds it by under 0.01 eV. No negative state was found to be stable in the gap (though the crossing (+1/−1) lies only 0.24 eV inside the conduction band).", "Counting from the valence-band top, the study from r²SCAN+rVV10's energies, in HSE06's gap of 0.6 eV, has (+1/0) shallow, under 0.01 eV from the conduction-band bottom by a hydrogen-like model.", "At a charge of +1, it has 2 In at 2.21 Å, where Se had 3 In at 2.64 to 2.95 Å (of which 1 In is now 3.51 Å away), and lies 0.8 Å off the site.", "The remaining notes are on the crystal's structure and ground state.", "In r²SCAN+rVV10, a gap as narrow as this crystal's is often half the real one, or less."]}, "run_times": {"this_property": ["Our DFT code, r²SCAN DFPT permittivity and Born charges with their ground state (28 atoms, 60 k-points, further k-points of its own for the field's response): 8.3 min on 16 vCPUs (Intel Xeon).", "Our DFT code, RPA@r²SCAN dielectric matrix at one q-point with its ground state (28 atoms, 2 k-points, 3,236 empty bands, 100 eV screening cutoff): 5.5 min on 16 vCPUs (AMD EPYC).", "Our DFT code, DD-RSH-CAM single point (28 atoms, 12 k-points): 4.2 min on 32 vCPUs (AMD EPYC).", "Our DFT code, DD-RSH-CAM's screened stand-in single point with band energies (28 atoms, 12 k-points, bands at 3 k-points): 8.7 min on 32 vCPUs (Intel Xeon).", "Our DFT code, r²SCAN single point (28 atoms, 12 k-points): 23 s on 4 vCPUs (AMD EPYC).", "Our DFT code, r²SCAN single point (28 atoms, 60 k-points): 19 s on 16 vCPUs (AMD EPYC).", "Our DFT code, r²SCAN single point with band energies, 4 runs (28 atoms, 32 k-points): from 16 s (bands at 7 k-points) to 42 s (bands at 70 k-points) on 16 vCPUs (AMD EPYC), summing to 95 s.", "Our DFT code, r²SCAN single point with band energies (28 atoms, 24 k-points, bands at 4 k-points): 49 s on 4 vCPUs (Intel Xeon Platinum 8488C).", "Our DFT code, HSE06 single point with band energies (28 atoms, 12 k-points, bands at 3 k-points): 3.5 min on 32 vCPUs (Intel Xeon).", "Our DFT code, r²SCAN DFPT permittivity and Born charges with their ground state (28 atoms, 12 k-points): 12 min on 16 vCPUs (AMD EPYC).", "Our DFT code, r²SCAN DFPT Γ-point phonons with their ground state (28 atoms, 12 k-points): 4.1 min on one H100 GPU.", "pydefect, finite-size charge corrections, 15 runs: 2 to 3 s each on 4 vCPUs, summing to 31 s.", "Its runs, timed or not, include those on the perfect crystal, and the semilocal search for the defect's structures."]}}